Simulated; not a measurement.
{"property": "formation energy and charge levels of a defect in a 2D semiconductor or insulator", "host": "monolayer phosphorene (black phosphorus)", "formula": "P", "defect": "F on a site of P", "symbol": "F_P", "series": ["Atoms on a site of P, in monolayer phosphorene, with what is put in changing", "Monolayers with F on the site of an atom, with the host changing"], "method": "Plane-wave PAW DFT in our DFT code, on a free-standing monolayer that repeats only in its plane, with no symmetry and no vibrations. r²SCAN+rVV10 made 81 rough relaxations in a cell of 48 sites at one k-point, from different sites, remade bonds, random moves and net spins, and from the lowest neutral shapes among 120 relaxations in the learned potential PET-MAD and in another. r²SCAN+rVV10 relaxed the lowest few at each charge in the main cell of 144 sites at Γ, and HSE06, which has no dispersion here, relaxed the lowest few of those, and each charge's shape at the next. r²SCAN+rVV10 also tried HSE06's lowest. rev-vdW-DF2 relaxed only r²SCAN+rVV10's lowest, or failing that HSE06's. Each of these three functionals has its own lattice, which is held. Forces were brought under 0.025 eV/Å. The charges from −2 to +2 were tried. The screened hybrid is a single point on HSE06's structure. It is r²SCAN with a share of exact exchange that follows the sheet's calculated screening, from 7% at short range to 100% at long range. Spin–orbit coupling is only in the values that name it, which are single points with any moment along the normal. Each listed charge's lowest state in the main cell was tested by our DFT code's search for lower electronic states. A charged cell is corrected to a lone defect by our own form of the dielectric-slab correction (after Komsa and others, Phys. Rev. X 4, 031044), with r²SCAN+rVV10's static polarisabilities and the far atoms' potentials.", "lab_check_and_known_error": "This kind missed its lab check for levels, sites and ionisation energies, and passed it for the type of doping. The levels were measured by tunnelling in Mo and W dichalcogenides on substrates, while these sheets are free, and are themselves uncertain by 0.1 to 0.35 eV. With spin–orbit shifts added, HSE06's one-electron levels missed 21 measured depths by 0.30 eV on average (14% of the gap, against a mark of 10%), mostly by being shallower, and ordered 87% of clearly different pairs rightly. Its charge transition levels missed 12 by 0.29 eV (15%), the screened hybrid's by 0.27 (14%), and both ordered only 55% rightly. HSE06 had the measured type of doping in 24 of 26 cases, and the site, shape or spin in 10 of 14, some of them measured on thicker crystals, and two hosts' ionisation energies missed by 3% on average. Before doubtful measurements were set aside those were 25 of 29, 10 of 15 and, for three hosts, 6%. No formation energy was checked against a measurement. In r²SCAN+rVV10, and mostly in Mo and W dichalcogenides, a cell about twice as large moved formation energies and levels by 0.02 eV on average (under 1% of the mean energy or gap), though a shallow carrier's can move by 0.2. In that functional VASP repeated 49 formation energies to 0.02 eV on average (0.7% of their mean size), and 99 levels to under 0.01 eV (0.3% of the gap). In 59 cases from across this kind, a search with three times the starts found an HSE06 state that was over 0.1 eV lower (4% of a typical gap) at 10 of 195 charges, by up to 0.85 eV, though at none in a Mo or W dichalcogenide.", "definitions": "A defect counts as named while its guests stay near their sites and no other atom leaves its own by most of a bond. Other defects of the same atoms, such as swaps, weren't searched in full. Charge transition levels are thermodynamic, between the lowest shapes and spins found at each charge, and include the weakly screened energy of charging a sheet in vacuum. Of the band gaps, only the screened hybrid's and G₀W₀'s have that energy too, so a level just beyond another method's edge (a negative depth) can be inside a free sheet's gap. The screened hybrid's depths can be a few tenths of an eV too large, as its gap is mostly wider than G₀W₀'s and lacks spin–orbit coupling. A substrate or a dielectric would narrow the gap, and make donors and acceptors shallower. A carrier spreads over the cell if its mean weight on the outer half of the atoms is over 60% of that on all. A charge that is only such a carrier isn't counted, and a method that doesn't hold a charge has no value for its levels. A defect that is positive at mid-gap acts as a donor, and one that is negative as an acceptor, while a neutral one may still be a deep trap. There two charges are given where a level lies within 0.1 eV, and a neutral defect's spread carrier counts as given up. The screening length is 2π times the in-plane polarisability. One-electron levels are Kohn–Sham eigenvalues above that method's valence band, aligned by the far atoms with no charge correction. They're among the ten bands on either side of the last filled one, less those that spread over the cell. Without spin or spin–orbit coupling each holds two electrons. HSE06's solid reservoirs have r²SCAN+rVV10's cells, which are scaled to its own minimum unless they hold layers, chains or molecules. In a limit that is rich in one of the host's elements, the monolayer sets the other's, and no further compound is considered. A method in which the monolayer is unstable against its elements has no such limits. Heights count from the bent sheet, and nearest atoms are in Å from the defect's middle, with z along the normal. Moments are Hirshfeld's. A small v is a vacancy.", "notes": ["At the charge +2, r²SCAN+rVV10 didn't hold a further hole at the defect.", "At the charge +1, r²SCAN+rVV10 didn't hold a further hole at the defect.", "In HSE06 the level to the charge -2 lies well inside the conduction band, and isn't listed."], "host_values": {"lattice_constants_Å": {"HSE06": [3.284, 4.583], "r²SCAN+rVV10": [3.288, 4.587], "rev-vdW-DF2": [3.309, 4.541]}, "bonds_in_HSE06_Å": {"P–P": [2.2, 2.23]}, "band_gap_eV": {"HSE06": 1.6, "screened hybrid": 2.15, "r²SCAN+rVV10": 1.03, "rev-vdW-DF2": 0.78, "r²SCAN+rVV10 with spin–orbit coupling": 1.03, "G₀W₀ from r²SCAN, on HSE06's structure": 2.18}, "valence_band_from_the_vacuum_eV": {"HSE06": -5.46, "screened hybrid": -5.76, "r²SCAN+rVV10": -5.2, "rev-vdW-DF2": -5.16, "r²SCAN+rVV10 with spin–orbit coupling": -5.2}, "static_screening_length_in_r²SCAN+rVV10_Å": 32.4}, "formation_energy_when_neutral_eV": {"from F₂ gas and black P": {"HSE06": -1.53, "r²SCAN+rVV10": -1.66, "rev-vdW-DF2": -1.73}, "with P from the monolayer itself": {"HSE06": -1.52, "r²SCAN+rVV10": -1.57, "rev-vdW-DF2": -1.62}}, "charge_with_the_Fermi_level_at_mid_gap": {"HSE06": "0", "screened hybrid": "0", "r²SCAN+rVV10": "0", "rev-vdW-DF2": "0"}, "charges_stable_within_the_gap": {"HSE06": [0], "screened hybrid": [0, -1]}, "charge_transition_levels": [{"transition": "(0/-1)", "from_the_vacuum_eV": {"HSE06": -3.73, "screened hybrid": -3.92, "r²SCAN+rVV10": -3.97, "rev-vdW-DF2": -3.94, "r²SCAN+rVV10 with spin–orbit coupling": -3.97}, "above_the_valence_band_eV": {"HSE06": 1.73, "screened hybrid": 1.84, "r²SCAN+rVV10": 1.23, "rev-vdW-DF2": 1.22, "r²SCAN+rVV10 with spin–orbit coupling": 1.23}, "below_the_conduction_band_eV": {"HSE06": -0.13, "screened hybrid": 0.31, "r²SCAN+rVV10": -0.2, "rev-vdW-DF2": -0.43, "r²SCAN+rVV10 with spin–orbit coupling": -0.2}}], "agreement_of_the_methods": "HSE06, r²SCAN+rVV10 and rev-vdW-DF2 agree on the sign of the formation energy from the elements, and span 0.20 eV, or 12% of the largest. HSE06, screened hybrid, r²SCAN+rVV10 and rev-vdW-DF2 agree on its charge at mid-gap. From the vacuum, the 4 functionals' (0/-1) levels span 0.24 eV, or 15% of HSE06's gap.", "states": [{"charge": 0, "method": "HSE06", "net_spin_μB": 0, "structure": "One P lies 0.62 Å inwards and 0.75 Å sideways from a site of P, with 3 P at 2.21, 2.25 and 2.33 Å. One F lies 1.09 Å outwards and 1.27 Å sideways from a site of P, with 1 P at 1.60 Å. From it, that site's other neighbours are 1 P at 3.98 Å. Those two sites are 2.20 Å apart, in one plane of atoms. The sheet bends by 0.5 Å across the cell.", "Bader_charges_e": ["P +0.02", "F -0.84"], "one_electron_levels_in_the_gap_eV": {"HSE06": [], "r²SCAN+rVV10 with spin–orbit coupling": []}, "nearest_atoms": ["P -1.14 0.21 0.37", "F 0.98 0.38 2.30", "P 2.20 1.22 1.72", "P -3.07 -0.83 0.59", "P -1.37 1.72 -1.29", "P -0.14 -1.25 -1.15", "P 3.58 -0.47 1.37", "P 1.64 -2.54 -0.80", "P 1.81 1.59 -0.49", "P -4.61 0.75 0.80", "P -3.24 -1.64 -1.46", "P 1.68 -3.62 1.16"], "next_states_found": [{"higher_by_eV": {"HSE06": 0.58}, "net_spin_μB": 0, "structure": "One F lies 0.86 Å beyond the sheet's outer plane of atoms, in line with a site of P on the sheet's far side along the normal, with 1 P at 1.59 Å. A site of P is empty, and around it P–P is 2.45 (×2) and 2.95 Å, against 3.28 and 3.50 Å in the perfect sheet. Of the host's atoms, these have drawn together: P–P from 3.50 to 2.45 Å (×2). The sheet bends by 0.3 Å across the cell."}, {"higher_by_eV": {"HSE06": 1.19}, "net_spin_μB": 2, "structure": "One F lies 0.92 Å sideways from a site of P, with 1 P at 1.62 Å. From it, that site's other neighbours are 2 P at 3.05 Å. The sheet bends by 0.2 Å across the cell."}]}, {"charge": -1, "method": "HSE06", "net_spin_μB": 1, "structure": "One F lies 0.69 Å beyond the sheet's outer plane of atoms, in line with a site of P on the sheet's far side along the normal, with 1 P at 1.61 Å. A site of P is empty, and around it P–P is 2.45 (×2) and 3.00 Å, against 3.28 and 3.50 Å in the perfect sheet. Of the host's atoms, these have drawn together: P–P from 3.50 to 2.45 Å (×2). The sheet bends by 0.4 Å across the cell.", "largest_moments_μB": ["P 0.24", "P 0.13", "P 0.13", "P 0.09", "P 0.09"], "Bader_charges_e": ["F -0.85"], "one_electron_levels_in_the_gap_eV": {"HSE06": ["0.03: up, filled, 100% on P", "0.57: up, filled, 98% on P", "0.01: down, filled, 99% on P", "0.04: down, filled, 100% on P", "1.50: down, empty, 99% on P"], "r²SCAN+rVV10 with spin–orbit coupling": ["0.02 (×2): filled", "0.44: filled", "1.03: empty"]}, "charge_correction_eV": 0.61, "nearest_atoms": ["F 0.00 -0.01 1.92", "P 0.00 0.52 0.40", "P 1.50 -1.23 -0.42", "P -1.50 -1.23 -0.42", "P 1.56 2.24 1.05", "P -1.56 2.24 1.05", "P 1.69 -2.32 1.51", "P -1.69 -2.32 1.51", "P -3.30 -0.02 -0.67", "P 3.30 -0.02 -0.67"], "next_states_found": [{"higher_by_eV": {"HSE06": 0.26}, "net_spin_μB": 1, "structure": "One F lies 0.93 Å sideways from a site of P, with 1 P at 1.62 Å. From it, that site's other neighbours are 2 P at 3.05 Å. The sheet bends by 0.3 Å across the cell."}]}], "lowest_neutral_shapes_of_the_search": [{"method": "r²SCAN+rVV10, roughly, in the small cell", "above_the_lowest_eV": 0.0, "net_spin_μB": 0, "structure": "One P lies 0.63 Å inwards and 0.74 Å sideways from a site of P, with 3 P at 2.19, 2.26 and 2.35 Å. One F lies 1.05 Å outwards and 1.29 Å sideways from a site of P, with 1 P at 1.61 Å. From it, that site's other neighbours are 1 P at 3.92 Å. Those two sites are 2.21 Å apart, in one plane of atoms. The sheet bends by 0.3 Å across the cell."}, {"method": "r²SCAN+rVV10, roughly, in the small cell", "above_the_lowest_eV": 0.5, "net_spin_μB": 0, "structure": "One P lies 0.49 Å inwards and 0.93 Å sideways from a site of P, with 1 F at 1.62 Å and 3 P at 2.27 and 2.42 (×2) Å. One F lies 0.99 Å outwards and 0.46 Å sideways from a site of P, with 1 P at 1.62 Å. A site of P is empty, and around it P–P is 3.63 Å, against 3.51 Å in the perfect sheet. Those two sites are 2.21 Å apart, in one plane of atoms."}, {"method": "r²SCAN+rVV10, roughly, in the small cell", "above_the_lowest_eV": 0.51, "net_spin_μB": 0, "structure": "One P lies 0.47 Å inwards and 1.08 Å sideways from a site of P, with 1 F at 1.61 Å and 4 P at 2.31, 2.33, 2.50 and 2.53 Å. One F lies 1.14 Å outwards and 1.02 Å sideways from a site of P, with 1 P at 1.61 Å. A site of P is empty, and around it P–P is 3.57 Å, against 3.51 Å in the perfect sheet. Those two sites are 2.21 Å apart, in one plane of atoms."}, {"method": "r²SCAN+rVV10, roughly, in the small cell", "above_the_lowest_eV": 0.77, "net_spin_μB": 0, "structure": "One F lies 0.42 Å inwards and 0.75 Å sideways from a site of P, with 1 P at 1.64 Å. From it, that site's other neighbours are 2 P at 2.99 Å."}], "run_times": ["r²SCAN+rVV10 single point in our DFT code (48 atoms): 12 s on 4 vCPUs (AMD EPYC).", "r²SCAN+rVV10 rough relaxations of the search, up to eight in turn, in our DFT code, 16 runs (48 atoms): 42 to 1,690 s each on 4 vCPUs (AMD EPYC, Intel Xeon).", "relaxations with a learned potential, and not DFT (48 atoms): 6 s on one shared H100.", "relaxations with the learned potential PET-MAD, and not DFT (48 atoms): 148 s on 16 vCPUs (AMD EPYC).", "r²SCAN+rVV10 single point in our DFT code, 5 runs (144 atoms): 41 to 113 s each on 16 vCPUs (AMD EPYC, Intel Xeon).", "r²SCAN+rVV10 relaxation in our DFT code, 10 runs (144 atoms): 158 to 675 s each on 16 vCPUs (AMD EPYC, Intel Xeon).", "HSE06 single point in our DFT code (144 atoms): 12 s on one H200.", "HSE06 relaxation in our DFT code, 5 runs (144 atoms): 17 to 35 s each on one H200.", "HSE06 relaxation in our DFT code, 4 runs (144 atoms): 619 to 1,073 s each on 16 vCPUs (AMD EPYC, Intel Xeon).", "HSE06 search for a lower electronic state in our DFT code (144 atoms): 47 s on one H200.", "r²SCAN+rVV10 search for a lower electronic state in our DFT code, 3 runs (144 atoms): 218 to 671 s each on 16 vCPUs (AMD EPYC, Intel Xeon).", "screened hybrid single point in our DFT code (144 atoms): 36 s on one H200.", "screened hybrid single point with a search for a lower electronic state in our DFT code (144 atoms): 58 s on one H200.", "rev-vdW-DF2 single point in our DFT code (144 atoms): 42 s on 16 vCPUs (AMD EPYC).", "rev-vdW-DF2 relaxation with a search for a lower electronic state in our DFT code, 3 runs (144 atoms): 155 to 254 s each on 16 vCPUs (AMD EPYC).", "r²SCAN+rVV10 spin–orbit single point in our DFT code (144 atoms): 17 s on one H200.", "r²SCAN+rVV10 spin–orbit single point with a search for a lower electronic state in our DFT code (144 atoms): 13 s on one H200.", "HSE06 search for a lower electronic state in our DFT code, 2 runs (144 atoms): 877 to 1,044 s each on 32 vCPUs (AMD EPYC, Intel Xeon).", "screened hybrid single point with a search for a lower electronic state in our DFT code, 2 runs (144 atoms): 54 to 118 s each on one H100.", "r²SCAN+rVV10 spin–orbit single point with a search for a lower electronic state in our DFT code, 2 runs (144 atoms): 15 to 33 s each on one H100."]}